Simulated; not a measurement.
{"formula": "BaS", "space_group": "Fm-3m", "property": "point defect", "of": {"defect": "O on S's site"}, "method": {"name": "DD-RSH-CAM supercell at one k-point, with the atoms held where r²SCAN+rVV10 left them after a search in PBEsol, and corrected for its size", "program": "VASP 6.6.1, with our DFT code for the band gap and the permittivities, and pydefect 0.10.1 for the correction"}, "notes": ["Charges from +4 to −2 were calculated, in a supercell of 54 atoms whose images lie 13.6 Å apart. There, at one mean-value k-point, away from Γ, VASP relaxed 23 defect structures with PBEsol, and then, with r²SCAN+rVV10, the best at each charge that the defect held. A relaxation stops, often at its first step in the second functional, once it is predicted to gain under 4 meV more in the first or 8 meV in the second, and that gain is counted. One that runs out of steps may have up to 50 meV left. The size correction (after Kumagai and Oba) uses a static permittivity of 12.7.", "VASP then ran DD-RSH-CAM on four of the defect's structures and on the perfect cell, with the atoms held. Those are the states that were stable in r²SCAN or might become so, and the hybrid hasn't tested any other charge. The valence-band top is the perfect cell's highest level, moved by r²SCAN's step from its k-point to the true top, and the gap of 3.9 eV is DD-RSH-CAM's by our DFT code. DD-RSH-CAM's share of exact exchange falls from 100% at short range to 23% at long range, which is the inverse of the crystal's electronic permittivity, and is half way between at 0.4 Å.", "The remaining notes are on the crystal's structure and ground state.", "The gap in r²SCAN+rVV10 is typically 20 to 30% too narrow, by our tests."], "caution": "Some of these results are doubtful; see the notes after them.", "values": {"host_band_gap_eV": 3.89, "stable_charges": [2, 0], "further_charges_may_be_stable": true, "transition_levels": [{"charges": "+2/0", "above_valence_band_eV": 1.23, "below_conduction_band_eV": 2.66}]}, "structure": {"cell": {"a": 6.392}, "sites": [["Ba", "4a", 0, 0, 0], ["S", "4b", 0.5, 0.5, 0.5]], "relaxed_in": "r²SCAN+rVV10", "starting_structure": "a measured one from the Crystallography Open Database"}, "ground_state": {"method": "r²SCAN+rVV10", "program": "our DFT code", "energy_above_hull_meV_per_atom": 0, "magnetic_order": "none"}, "notes_on_the_results": {"notes": ["As the Fermi level rises through the gap, the defect's charge goes from +2 to 0. (+2/0) lies 1.23 eV above the valence-band top and 2.66 eV below the conduction-band bottom. It takes more than one electron at once, but there the charge +1 lies 0.10 eV higher, so near that a negative U isn't shown. No negative state was found to be stable in the gap.", "Counting from the valence-band top, the study from r²SCAN+rVV10's energies, in HSE06's gap of 3.1 eV, has (+2/+1) at 0.31 eV; (+1/0) at 0.44 eV. That puts (+2/+1) 2.81 eV and (+1/0) 2.68 eV below HSE06's conduction-band bottom. That study's energy at a charge of +1 isn't plain r²SCAN's, whose self-interaction tends to spread a carrier. The trapped hole's energy is taken from its orbital, as calculated in the same structure without that carrier.", "At a charge of 0, it has 3 Ba at 2.67 Å, where S had 6 Ba at 3.20 Å (of which 3 Ba are now 3.45 to 3.49 Å away), and lies 0.5 Å off the site. At a charge of +2, it has 1 S at 1.69 Å and 2 Ba at 2.53 Å, where S had 6 Ba at 3.20 Å (of which 4 Ba are now 4.32 to 5.71 Å away), and lies 2.8 Å off the site.", "At a charge of +2, DD-RSH-CAM leaves a force of 1.2 eV/Å, net of any in the perfect cell, on an atom, so that state might gain up to some tenths of an eV by relaxing. With self-interaction taken out, the study in r²SCAN traps a hole 0.44 eV from the valence-band top, at a charge of +1. Methods can differ by half an eV or more on such a carrier, even on one structure.", "At a charge of +2 it has moved so far that it is really an interstitial beside a vacancy. An electron that might trap itself beside it wasn't sought. Only the nearest neighbours are listed, so longer bonds may be left out."], "on_the_method": {"known_error": "This sort of defect wasn't checked systematically, but donors' levels deeper than 0.1 eV were 0.4 eV from measured ones on average, and anion vacancies' 0.2 eV."}}, "run_times": {"this_property": ["Our DFT code, r²SCAN DFPT permittivity and Born charges with their ground state (2 atoms, 6×6×6 k-mesh, further k-points of its own for the field's response): 8 s on 4 vCPUs (AMD EPYC).", "Our DFT code, RPA@r²SCAN dielectric matrix at one q-point with its ground state (2 atoms, 2×2×2 k-mesh, 586 empty bands, 150 eV screening cutoff): 8 s on 4 vCPUs (Intel Xeon).", "Our DFT code, DD-RSH-CAM single point (2 atoms, 5×5×5 k-mesh): 6 s on 16 vCPUs (Intel Xeon).", "Our DFT code, DD-RSH-CAM's screened stand-in single point with band energies (2 atoms, 5×5×5 k-mesh, bands at 2 k-points): 10 s on 16 vCPUs (Intel Xeon).", "Our DFT code, r²SCAN single point, 2 runs (2 atoms): 4 s (5×5×5 k-mesh) and 4 s (8×8×8 k-mesh) on 4 vCPUs (AMD EPYC).", "Our DFT code, r²SCAN single point with band energies, 3 runs (2 atoms, 5×5×5 k-mesh): from 3 s (bands at 6 k-points) to 5 s (bands at 47 k-points) on 4 vCPUs (AMD EPYC), summing to 12 s.", "Our DFT code, HSE06 single point with band energies (2 atoms, 5×5×5 k-mesh, bands at 2 k-points): 10 s on 16 vCPUs (Intel Xeon).", "Our DFT code, r²SCAN single point with band energies (2 atoms, 7×7×7 k-mesh, bands at 4 k-points): 4 s on 4 vCPUs (Intel Xeon).", "Our DFT code, r²SCAN DFPT Γ-point phonons, permittivity and Born charges with their ground state (2 atoms, 6×6×6 k-mesh, further k-points of its own for the field's response): 11 s on 4 vCPUs (Intel Xeon).", "pydefect, finite-size charge corrections, 31 runs: 1 to 5 s each on 4 vCPUs, summing to 69 s.", "Its runs, timed or not, include those on the perfect crystal, and the semilocal search for the defect's structures."]}}